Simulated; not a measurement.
{"property": "local vibrational modes of a defect", "host": "bulk 2H-MoS₂", "formula": "MoS2", "defect": "an interstitial H paired with an interstitial H", "symbol": "H_i–H_i", "charge": "0", "space_group_of_the_host": "P6_3/mmc", "series": ["Local modes of an interstitial H paired with another defect, in bulk 2H-MoS₂", "Local modes of H_i–H_i in bulk 2H-MoS₂, by charge", "Local modes of H_i–H_i(0) across hosts"], "method": "Every value is calculated by DFT, and not measured, in the plane-wave PAW program VASP 6.6.1, and is in the meta-GGA r²SCAN unless it's under another method's name. The cell has 72 sites, on the measured lattice (Physical Review B 65, 0921051, 2002), with one mean-value k-point, a cutoff of 500 eV and the PAW files H_GW, Mo_sv_GW and S_GW. Each run began with a rough one in PBEsol. The form and spin that it starts from were the lowest at this charge in HSE06, in a search of many sites, shapes and spins in our DFT code, on an earlier build, in which this charge is stable for some Fermi levels. That leaves out states whose carrier spreads into the host's bands. Such a search misses a lower form in about 4% of cases. r²SCAN relaxed that start, and moved each light atom (H#2 and H#1) by ±0.02 Å along three axes. The other force constants began as the perfect supercell's in r²SCAN, with guessed springs for new bonds. Those that a local mode needs were then calculated, by further moves along it, until at least 95% of it lay along calculated moves. That analysis is by our own code. To compare methods, the screened hybrid HSE06 and the GGAs PBEsol and RPBE were each set to relax the defect in that cell, and to move it there along the highest of those modes, up to three (only the highest of a degenerate set), allowing for a small change in their shape. All keep that one lattice. Each method's own would change its values. A stretch's anharmonic levels solve Schrödinger's equation on r²SCAN's curve along that mode alone. That leaves out its coupling to bends, rotation and the neighbours' own motion, which matters most for H between two atoms or in a strong hydrogen bond. There is no dispersion term, spin–orbit coupling, temperature or zero-point expansion of the lattice.", "lab_check": "For modes of H, r²SCAN passed a check against 43 measured lines, mostly stretches, in Si, Ge, III–V and II–VI compounds and oxides. Taking the anharmonic fundamental where one is given, it was 3.3% off on average and 12% at worst, and its changes between defects in one host were 15% off, with the right sign in all 61 that were over 3%. Ten of those stretches have only a harmonic value, which was 5% too high on average. With the same anharmonic shifts, HSE06 was about 4% off (mostly too high), PBEsol 6% (mostly too low) and RPBE 3%. Over both H and heavier atoms, 45 isotope shifts were 4.6% off. Most of the measured lines were read in abstracts, reviews and tables, and no mode in a gap of the host's bands was among them.", "known_error": "In 95 defects in oxides, nitrides and other crystals with wide gaps, a cell of about twice this size changed local modes by 0.5% on average and 2.6% at most, but for one that relaxed otherwise. A 2×2×2 k-mesh changed those of about 120 defects by 0.2% on average and 3% at most. Harder PAW files at 950 eV changed 115 defects' modes by 0.5% on average and 7% at most. Moving every atom changed three defects' by at most 0.2%. A mode near a band's edge can count as local in one cell and not in another, and one can be missed if it's weakly localised, above all in a gap, or if it lies mostly on a displaced neighbour. Under 1,000 cm⁻¹ HSE06's values, which come from its forces, are now and then rough. ", "definitions": "A local mode here lies outside the perfect crystal's phonon bands (over 1% above their top, or in a gap and 2.5% clear of them), and has at least 30% of its kinetic energy on the light atoms and their neighbours. The defect's other atoms may have modes of their own, which are given apart, and only where they were calculated and lie over 2% above the bands. The point group is that of the atoms within about 3 Å of the defect, to 0.05 Å. Modes that it makes degenerate are given as one, at their mean, since the cell's shape and its k-points can split them, and can lower the point group too. Wavenumbers are harmonic unless they're called anharmonic, and are for each element's commonest isotope. Whether a mode shows in infrared absorption or Raman scattering isn't calculated. A light atom's force constants and own wavenumbers are with every other atom held, along its three principal axes, and aren't lines of a spectrum. Its quartiles are those of the wavenumbers among which its kinetic energy along that axis is shared once all atoms move. Inside the host's bands these are rough, since they rest mostly on the perfect crystal's force constants, and are no sharp lines. A small v is a vacancy.", "structure_in_r²SCAN": {"shape": "One H lies between the sites, with 1 H at 0.75 Å and 4 S at 2.16 to 2.55 Å. One H lies between the sites, with 1 H at 0.75 Å and 4 S at 2.16 to 2.55 Å. Those two atoms are 0.75 Å apart.", "point_group": "Ci", "atoms_Å": {"H#1": "0.000 0.000 0.000", "H#2": "0.714 0.223 -0.064"}, "largest_force_left_eV/Å": 0.006}, "electrons_in_r²SCAN": {"net_spin_μB": 0, "least_gap_within_one_spin_at_the_k_point_eV": 1.44, "energies_of_other_net_spins_above_it_unrelaxed_eV": {"2 μB": 1.4}}, "top_of_the_host's_phonon_bands_in_r²SCAN": "476 cm⁻¹, from the force constants of a perfect cell of 120 sites. Those lack the long-range field of the longest longitudinal optical waves, which may lie higher, or in a gap. Without that field a gap among the optical bands can also close, and a mode in it then isn't listed.", "local_modes": [{"r²SCAN_wavenumber_cm⁻¹": 4102, "degeneracy": 1, "lies": "762% above the host's phonon bands", "motion": "It mainly stretches H#1–H#2.", "shares_of_its_kinetic_energy": {"H#1": 0.5, "H#2": 0.5}, "moves_for_a_longest_of_1": {"H#1": "-0.95 -0.30 0.08", "H#2": "0.95 0.30 -0.08"}, "changes_of_bonds_with_those_moves": {"H#1–H#2": 2.0}, "direction_of_H#2's_move": "85° from the c axis", "isotopes_in_r²SCAN": [{"change": "D in place of H at H#2 and H#1", "wavenumber_cm⁻¹": 2902, "shift_cm⁻¹": -1200.2, "ratio_of_H's_to_D's": 1.414}], "anharmonic_in_r²SCAN": {"fundamental_cm⁻¹": 3804, "change_from_the_harmonic_%": -7.3, "first_overtone_cm⁻¹": 7289, "fundamental_with_D_cm⁻¹": 2755, "ratio_of_H's_to_D's": 1.381, "change_in_H#1–H#2_in_Å_and_energy_in_eV": ["-0.325 4.224", "-0.163 0.621", "0.000 0.000", "0.163 0.291", "0.325 0.841", "0.488 1.392", "0.650 1.852"]}, "by_method_cm⁻¹": {"r²SCAN": 4102, "HSE06": 4162, "PBEsol": 3783, "RPBE": 4032}, "methods'_range_as_%_of_their_mean": 9.4}, {"r²SCAN_wavenumber_cm⁻¹": 704, "degeneracy": 1, "lies": "48% above the host's phonon bands", "motion": "The H₂ molecule mainly rattles as a whole.", "shares_of_its_kinetic_energy": {"H#1": 0.48, "H#2": 0.47}, "moves_for_a_longest_of_1": {"H#1": "-0.08 -0.12 -0.99", "H#2": "-0.08 -0.12 -0.99"}, "direction_of_H#1's_move": "8° from the c axis", "isotopes_in_r²SCAN": [{"change": "D in place of H at H#2 and H#1", "wavenumber_cm⁻¹": 519, "shift_cm⁻¹": -185.3, "ratio_of_H's_to_D's": 1.357}], "by_method_cm⁻¹": {"r²SCAN": 704, "HSE06": 710, "PBEsol": 658, "RPBE": 687}, "methods'_range_as_%_of_their_mean": 7.6}, {"r²SCAN_wavenumber_cm⁻¹": 642, "degeneracy": 1, "lies": "35% above the host's phonon bands", "motion": "The H₂ molecule mainly rattles as a whole.", "shares_of_its_kinetic_energy": {"H#1": 0.45, "H#2": 0.45}, "moves_for_a_longest_of_1": {"H#1": "-0.99 0.11 0.07", "H#2": "-0.99 0.11 0.07"}, "direction_of_H#2's_move": "86° from the c axis", "isotopes_in_r²SCAN": [{"change": "D in place of H at H#2 and H#1", "wavenumber_cm⁻¹": 488, "shift_cm⁻¹": -154.4, "ratio_of_H's_to_D's": 1.317}], "by_method_cm⁻¹": {"r²SCAN": 642, "HSE06": 640, "PBEsol": 611, "RPBE": 633}, "methods'_range_as_%_of_their_mean": 4.9}, {"r²SCAN_wavenumber_cm⁻¹": 628, "degeneracy": 1, "lies": "32% above the host's phonon bands", "motion": "The H₂ molecule mainly rattles as a whole.", "shares_of_its_kinetic_energy": {"H#2": 0.45, "H#1": 0.45}, "moves_for_a_longest_of_1": {"H#1": "0.10 0.99 -0.13", "H#2": "0.10 0.99 -0.13"}, "direction_of_H#2's_move": "82° from the c axis", "isotopes_in_r²SCAN": [{"change": "D in place of H at H#2 and H#1", "no_value": "It then mixes with other modes, or no longer counts as local."}]}], "light_atoms_in_r²SCAN": [{"atom": "H#2", "neighbours_Å": {"H#1": 0.75}, "principal_axes": [{"axis": "-0.95 -0.30 0.08", "force_constant_eV/Å²": 31.9, "own_wavenumber_cm⁻¹": 2933}, {"axis": "0.03 0.17 0.98", "force_constant_eV/Å²": 1.26, "own_wavenumber_cm⁻¹": 583}, {"axis": "-0.31 0.94 -0.16", "force_constant_eV/Å²": 0.73, "own_wavenumber_cm⁻¹": 443}], "harmonic_zero_point_energy_saved_by_D_meV": 57}, {"atom": "H#1", "neighbours_Å": {"H#2": 0.75}, "principal_axes": [{"axis": "-0.95 -0.30 0.08", "force_constant_eV/Å²": 31.9, "own_wavenumber_cm⁻¹": 2933}, {"axis": "0.03 0.18 0.98", "force_constant_eV/Å²": 1.26, "own_wavenumber_cm⁻¹": 584}, {"axis": "-0.31 0.94 -0.16", "force_constant_eV/Å²": 0.72, "own_wavenumber_cm⁻¹": 442}], "harmonic_zero_point_energy_saved_by_D_meV": 57}], "bonds_by_method_Å": {"H#1–H#2": {"r²SCAN": 0.75, "HSE06": 0.752, "PBEsol": 0.782, "RPBE": 0.756}}, "host_crystal": {"primitive_cell_Å": ["3.1690 0.0000 0.0000", "-1.5845 2.7444 0.0000", "0.0000 0.0000 12.3240"], "supercell_matrices": {"72 sites": [[2, 4, 0], [2, -2, 0], [-1, 0, -1]]}}, "run_times": ["r²SCAN relaxation, force constants and local modes, in VASP, in the small cell (74 atoms): 3,195 s on 16 vCPUs (AMD EPYC).", "HSE06 relaxation and displacements, in VASP, in the small cell (74 atoms): 4,508 s on 32 vCPUs (Intel Xeon).", "PBEsol relaxation and displacements, in VASP, in the small cell (74 atoms): 543 s on 16 vCPUs (AMD EPYC).", "RPBE relaxation and displacements, in VASP, in the small cell (74 atoms): 514 s on 16 vCPUs (AMD EPYC).", "r²SCAN single point at another spin, in VASP, in the small cell (74 atoms): 253 s on 16 vCPUs (Intel Xeon)."]}